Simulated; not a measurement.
{"formula": "Ta3W13", "space_group": "Amm2", "property": "Bader charges", "method": {"name": "r²SCAN, with Bader's analysis of the density", "program": "our DFT code", "known_error": "In our tests on over 100 crystals, our DFT code's and VASP's mean charges of an element differed by 0.01 e in the median, and by about 0.3 e at most, in perchlorates, where our DFT code's match a calculation with all the electrons."}, "notes": ["Sites are numbered by element in the order of the structure's list, and are given only where an element's atoms differ by 0.05 e or more.", "A Bader charge is not an oxidation state: in a salt it's usually smaller, and in an alloy it also counts how the atoms share the space.", "Our own script averages the atoms' charges, and gives any maximum of the density on a bond between two like atoms of a non-metal or metalloid to those atoms.", "Electrons between the atoms, as in an electride, count as an atom's unless the density has a maximum there.", "The values leave out spin–orbit coupling."], "values": {"mean_charges_e": {"Ta": 0.7, "W": -0.16}, "charges_of_unlike_sites_e": {"W1": -0.18, "W2": -0.24, "W3": -0.14, "W4": -0.05, "W5": -0.24, "W6": -0.18, "W7": -0.15}, "mean_basin_volumes_Å3": {"Ta": 14.3, "W": 16.6}}, "structure": {"cell": {"a": 6.374, "b": 9.018, "c": 9.025}, "sites": [["Ta", "2a", 0, 0, 0], ["Ta", "4c", 0.2514, 0, 0.2543], ["W", "2a", 0, 0, 0.5055], ["W", "2b", 0.5, 0, 0.0008], ["W", "2b", 0.5, 0, 0.5057], ["W", "4c", 0.2513, 0, 0.7515], ["W", "4d", 0, 0.2479, 0.753], ["W", "4e", 0.5, 0.2476, 0.7531], ["W", "8f", 0.2512, 0.249, 0.5028]], "relaxed_in": "r²SCAN", "starting_structure": "a calculated one from the Alexandria database"}, "ground_state": {"method": "r²SCAN", "program": "our DFT code", "energy_above_hull_meV_per_atom": 11, "magnetic_order": "none"}, "run_times": {"this_property": ["Our DFT code, r²SCAN single point with Bader charges (16 atoms, 320 k-points): 38 s on 16 vCPUs (AMD EPYC)."]}}